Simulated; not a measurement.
{"formula": "RuO2", "space_group": "Pa-3", "property": "the elastic constants, and the bulk, shear and Young's moduli", "method": {"name": "small strains, starting from the crystal as relaxed in r²SCAN", "program": "our DFT code", "run_in": "r²SCAN", "as_run": ["Our DFT code strained the relaxed crystal, in r²SCAN."], "in_general": "The cell is strained slightly along each independent direction, its atoms are relaxed, and the elastic constants are read from the stresses, in the ground state's own method and magnetic order. The moduli are Hill's means for a dense polycrystal at 0 K. They say how a perfect crystal gives at first, and nothing of when it yields or breaks. Our DFT code, VASP or ABINIT gives the forces and stresses, and our own scripts fit the constants to them. Outside our DFT code they also relax the atoms, and they correct VASP's stress for its cutoff.", "caveats": ["The ground state's runs didn't search the filling of the open d or f shell, so a state of lower energy, perhaps with a gap, may have been missed."]}, "notes": ["Our DFT code strained the relaxed crystal, in r²SCAN."], "values": {"bulk_modulus_in_GPa": 267, "shear_modulus_in_GPa": 159, "Young's_modulus_in_GPa": 398}, "structure": {"cell": {"a": 4.848}, "sites": [["Ru", "4a", 0, 0, 0], ["O", "8c", 0.3503, 0.3503, 0.3503]], "relaxed_in": "r²SCAN", "starting_structure": "a calculated one from the Materials Project"}, "notes_on_the_results": {"notes": ["Elastic constants in GPa (atoms relaxed under strains of about 2%, averaged over magnetic domains): C₁₁ = 451, C₁₂ = 175, C₄₄ = 175.", "A polycrystal, by Hill's mean: bulk modulus 267 GPa, shear modulus 159 GPa, Young's modulus 398 GPa, Poisson's ratio 0.25."]}, "run_times": {"this_calculation": ["Our DFT code, r²SCAN relaxation in a fixed cell for the elastic constants, 9 runs (12 atoms, 14×14×14 k-mesh, spin-polarised): from 3.6 min (3 steps) to 18 min (5 steps) on 16 vCPUs, summing to 1.7 h."]}}